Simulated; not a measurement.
{"property": "XPS core-level shifts at a defect", "host": "bixbyite In₂O₃", "formula": "In2O3", "space_group": "Ia-3", "defect": "Sn on a site of In next to an interstitial O", "symbol": "Sn_In–O_i(-1)", "charge": -1, "series": ["Core-level shifts of Sn in bixbyite In₂O₃", "Core-level shifts of the host's atoms around a guest on a site of In next to an interstitial O in bixbyite In₂O₃"], "method": "Every value is calculated by DFT, and not measured, in the plane-wave PAW program VASP 6.6.1. The cell has 160 sites, on a lattice from r²SCAN in our DFT code, with one mean-value k-point, a cutoff of 410 eV and the PAW files In_d, O and Sn_d. The start is the lowest state of this charge in an earlier search of many sites, shapes and spins, in r²SCAN and HSE06. Its relaxation is in the meta-GGA r²SCAN, as a closed shell. That state's bonds, charges and core levels are used to choose at most three atoms, within 5.5 Å of the defect. On that structure, r²SCAN, the screened hybrid HSE06 and the GGA PBEsol give each one's binding energy as the difference of two total energies (ΔSCF), without and with a whole core hole. Its electron leaves the cell, the valence electrons relax, and the atoms and the other core electrons are held. The hole has no spin, and there is no spin–orbit coupling. Such an energy holds a constant of the PAW file, so only its shift is given, from a reference in the same supercell. Our own code aligns each cell with the perfect one by its far atoms' core levels, and takes out the potential of a charged defect's images, as Kumagai and Oba's point charges (Phys. Rev. B 89, 195205) in the crystal's calculated static permittivity. Bader charges are from critic2, with the smooth valence density summed in the whole density's basins, so they can differ from all-electron ones. The warm-ups start from neutral atoms' density, which in a charged cell draws a harmless warning from VASP's mixer (BRMIX).", "definitions": "A positive shift is to a higher binding energy. It's that between two peaks of one sample, with one Fermi level, in the limit of few defects. A defect that moves the Fermi level also moves all the peaks together, which isn't counted. A charged defect's own potential is counted, with no screening by free carriers or by a nearby defect of the other sign. The initial-state part is from the Kohn–Sham core level in the ground state, and the screening part is the rest, which is negative where the electrons screen the hole better than at the reference. The final state is the one that an SCF with a closed shell reached, and there are no satellites, widths or intensities. Few atoms lie beside a dilute defect, so a shift doesn't show that its peak could be seen. A small v is a vacancy.", "lab_check": "This method missed its lab check, whose mark was a mean miss of 25%. On 36 shifts of a host's atom with one or two known bonds changed, r²SCAN's mean miss was 0.63 eV, or 56% of the measured shifts' mean size (59% in HSE06 and 52% in PBEsol). Of the 34 that were measured at 0.3 eV or more, it gave 33 the right sign and 1 almost no shift, but it gave the smaller shift of Si–H in silicon the wrong sign. All are lines of O, C, Si, Ge or As, so no metal's line was checked, and none was measured at a lone defect in a bulk crystal. They are of the same bond at a surface, at an interface or in a film, where its strain, screening and charge differ. Our shift was too large in 13 of the 14 where our defect was charged (mostly O–H), and too small in 15 of the 22 where it was neutral. On 6 shifts between two forms of a guest, mostly in heavily doped or implanted samples, r²SCAN's mean miss was 2.55 eV (89%), with every sign right. Most of that miss is from two shifts in SiO₂ between forms of opposite charge, which it made about 2.5 times too large.", "known_error": "In our tests in r²SCAN, a cell about twice as large moved 35 shifts at 16 charged defects by a mean 0.02 eV (1.5% of their mean size) and at most 0.08, and 12 shifts at 6 neutral ones by a mean 0.04 eV (6%) and at most 0.15, at a deep defect in silicon. A cutoff of 600 eV with harder PAW files for the light elements moved 20 shifts by a mean 0.01 eV (0.7%). Like atoms' core levels in the perfect cells differ by up to 0.04 eV, and mostly by under 0.01, so a shift of under 0.1 eV means little. Searching 61 defects again, with three times the random moves, found a lower state at 7 of their 183 stable charges (4%).", "lines": [{"line": "Sn 3d", "atom": "Sn2", "which": "the defect's own Sn", "neighbours_in_r²SCAN": "7 O at 2.06 to 2.30 Å", "Bader_charge_in_r²SCAN_e": 2.5, "against": "the line of Sn_In(+1) in the same crystal", "shift_eV": {"r²SCAN": -0.89, "HSE06": -0.9, "PBEsol": -0.87}, "agreement_between_methods": "The three methods agree on the sign. They span 0.03 eV, or 3% of their mean size.", "parts_in_r²SCAN_eV": {"initial_state": -0.83, "screening": -0.06}, "alignment_and_images_included_in_r²SCAN_eV": -0.53, "reference_sites_in_r²SCAN": [{"neighbours": "6 O at 2.09 Å", "Bader_charge_e": 2.49}]}, {"line": "O 1s", "atom": "O1", "which": "part of the defect itself, on no site of O's own or sharing one", "neighbours_in_r²SCAN": "1 Sn at 2.06 Å, 3 In at 2.15 to 2.31 Å and 6 O at 2.49 to 2.65 Å", "Bader_charge_in_r²SCAN_e": -1.27, "against": "the line of O in the perfect crystal", "shift_eV": {"r²SCAN": -1.42, "HSE06": -1.43, "PBEsol": -1.31}, "agreement_between_methods": "The three methods agree on the sign. They span 0.12 eV, or 9% of their mean size.", "parts_in_r²SCAN_eV": {"initial_state": -1.51, "screening": 0.09}, "alignment_and_images_included_in_r²SCAN_eV": -0.22, "reference_sites_in_r²SCAN": [{"neighbours": "4 In at 2.13 to 2.23 Å", "Bader_charge_e": -1.29}]}, {"line": "In 3d", "atom": "In6", "which": "of the In at and around the defect, the one with the largest initial-state shift, which is on or near a site of its own, 2.2 Å from the nearest part of the defect", "neighbours_in_r²SCAN": "7 O at 2.15 to 2.52 Å", "Bader_charge_in_r²SCAN_e": 1.96, "against": "the line of In on the same kind of site in the perfect crystal", "shift_eV": {"r²SCAN": -0.57, "HSE06": -0.59, "PBEsol": -0.55}, "shift_from_the_mean_line_of_all_its_sites_eV": {"r²SCAN": -0.56, "HSE06": -0.58, "PBEsol": -0.54}, "agreement_between_methods": "The three methods agree on the sign. They span 0.04 eV, or 7% of their mean size.", "parts_in_r²SCAN_eV": {"initial_state": -0.57, "screening": 0.0}, "alignment_and_images_included_in_r²SCAN_eV": -0.21, "reference_sites_in_r²SCAN": [{"share": 0.25, "neighbours": "6 O at 2.18 Å", "Bader_charge_e": 1.94, "shift_from_the_mean_eV": -0.04}, {"is_this_atom's": true, "share": 0.75, "neighbours": "6 O at 2.13 to 2.23 Å", "Bader_charge_e": 1.93, "shift_from_the_mean_eV": 0.01}]}], "structure_in_r²SCAN": {"shape": "One O lies between the sites, with 1 Sn at 2.06 Å, 3 In at 2.15 to 2.31 Å and 6 O at 2.49 to 2.65 Å. One Sn lies on a 6-fold site of In, with 7 O at 2.06 to 2.30 Å. Those two atoms are 2.06 Å apart. The site of In that holds Sn is of kind 2 of 2, which has 6 O at 2.13 to 2.23 Å in the perfect crystal.", "largest_force_eV_per_Å": 0.03, "triplet_above_the_closed_shell_at_this_structure_and_k_point_eV": 2.01, "nearest_and_most_shifted_atoms": {"columns": "atom, x, y and z (Å from the defect's middle), Bader charge (e), and initial-state shift (eV; In 3d, O 1s and Sn 3d) from its own site in the perfect crystal, or for one of the defect's own atoms from its reference", "rows": ["O1 0.655 0.649 -0.457 -1.27 -1.51", "Sn2 -0.655 -0.649 0.457 +2.50 -0.83", "O3 0.651 -0.077 1.956 -1.29 -0.79", "O4 0.723 -1.926 -0.444 -1.29 -0.35", "O5 -1.937 0.596 1.650 -1.29 -0.02", "In6 2.049 1.687 0.814 +1.96 -0.57", "In7 -0.301 2.027 -1.858 +1.96 -0.57", "O8 -1.935 -2.101 -0.606 -1.28 -0.10", "O9 -1.746 0.560 -1.115 -1.28 -0.72", "O10 -1.469 -2.088 2.058 -1.28 -0.23", "In11 1.993 -0.631 -1.829 +1.96 -0.21", "O12 1.303 3.118 -0.605 -1.28 -0.90", "O13 3.285 0.694 -0.635 -1.28 -0.62", "O14 0.666 0.573 -3.105 -1.28 -0.61", "In15 -2.983 1.751 0.170 +1.93 -0.32", "In16 -0.380 1.375 3.134 +1.93 -0.30"]}, "references": {"Sn_In(+1)": "One Sn lies on a 6-fold site of In, with 6 O at 2.09 Å. The site of In that holds Sn is of kind 1 of 2, which has 6 O at 2.18 Å in the perfect crystal."}, "primitive_cell_Å": ["5.0785 5.0785 5.0785", "5.0785 -5.0785 -5.0785", "-5.0785 5.0785 -5.0785"], "supercell_matrix": [[-1, 1, 0], [-1, -1, -2], [-1, -2, -1]], "nearest_image_Å": 14.4}, "run_times": ["r²SCAN relaxation in VASP, with core levels and a triplet's single point, 2 runs (160 to 161 atoms): 752 to 1,033 s each on 16 vCPUs (AMD EPYC, Intel Xeon).", "r²SCAN relaxation of the perfect cell in VASP, with core levels and Bader charges (160 atoms): 545 s on 16 vCPUs (AMD EPYC).", "r²SCAN single point in VASP, and its Bader charges in critic2, 3 runs (160 to 161 atoms): 409 to 965 s each on 16 vCPUs (AMD EPYC).", "r²SCAN single points without a core hole and with each, in VASP, from a semilocal warm-up, 4 runs (160 to 161 atoms): 848 to 2,514 s each on 16 vCPUs (AMD EPYC, Intel Xeon).", "HSE06 single point without a core hole, in VASP, from a semilocal warm-up, 3 runs (160 to 161 atoms): 1,453 to 2,135 s each on 16 vCPUs (AMD EPYC, Intel Xeon).", "HSE06 single point with a core hole, in VASP, from a semilocal warm-up, 7 runs (160 to 161 atoms): 1,408 to 2,764 s each on 16 vCPUs (AMD EPYC, Intel Xeon).", "PBEsol single points without a core hole and with each, in VASP, from a semilocal warm-up, 4 runs (160 to 161 atoms): 415 to 1,237 s each on 16 vCPUs (AMD EPYC, Intel Xeon).", "PBEsol single point without a core hole, in VASP, from a semilocal warm-up (160 atoms): 215 s on 16 vCPUs (AMD EPYC)."]}